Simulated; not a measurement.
{"formula": "SrRh6Sb4", "space_group": "P-6m2", "property": "electric field gradients and quadrupole couplings", "method": {"name": "r²SCAN", "program": "dft", "known_error": "In our tests on 74 crystals, 83 quadrupole couplings of various elements lay typically 10% from the measured ones, and within 25% four times in five, though small ones can be far off."}, "notes": ["The gradients are for atoms at rest. Vzz is the tensor's principal value of largest size. A coupling is the size of eQVzz/h, for the isotope's tabulated quadrupole moment Q (Stone, IAEA, INDC(NDS)-0833, 2021). A site's number counts its element's sites in the structure's order.", "Spin–orbit coupling is left out, which can move the gradients at and beside Sb. In our tests it moved some heavy elements' by next to nothing, and Bi's in Bi₂Se₃ by over half."], "caution": "Some of these results are doubtful; see the notes after them.", "structure": {"cell": {"a": 7.605, "c": 4.048}, "sites": [["Sr", "1a", 0, 0, 0], ["Rh", "3j", 0.5355, 0.4645, 0], ["Rh", "3k", 0.2037, 0.7963, 0.5], ["Sb", "1c", "1/3", "2/3", 0], ["Sb", "3k", 0.8088, 0.1912, 0.5]], "relaxed_in": "r²SCAN", "starting_structure": "a calculated one, made by putting other elements into a structure from the Materials Project or the Crystallography Open Database and relaxing it with the learned potential PET-OMat"}, "values": {"sites": {"Sr": {"Vzz_1e21_V_per_m2": -2.21, "asymmetry": 0.0, "isotope": "87Sr", "quadrupole_coupling_size_MHz": 16.3, "highest_NQR_line_MHz": 2.72}, "Rh1": {"Vzz_1e21_V_per_m2": -1.17, "asymmetry": 0.84}, "Rh2": {"Vzz_1e21_V_per_m2": 3.15, "asymmetry": 0.35}, "Sb1": {"Vzz_1e21_V_per_m2": -3.66, "asymmetry": 0.0, "Vzz_axis": "along c", "isotope": "121Sb", "quadrupole_coupling_size_MHz": 48.0, "highest_NQR_line_MHz": 14.4}, "Sb2": {"Vzz_1e21_V_per_m2": 10.4, "asymmetry": 0.96, "Vzz_axis": "at right angles to c", "isotope": "121Sb", "quadrupole_coupling_size_MHz": 136, "highest_NQR_line_MHz": 36.3}}}, "ground_state": {"method": "r²SCAN", "program": "dft", "energy_above_hull_meV_per_atom": 0, "magnetic_order": "none"}, "notes_on_the_results": {"notes": ["By Löwdin's projections, Sb1's p orbital along the axis of Vzz holds 1.09 electrons, and the two across it 1.07 each on average; Sb2's p orbital along the axis of Vzz holds 1.03 electrons, and the two across it 1.13 each on average. These counts move charge from anions to cations, so they compare only between sites with like neighbours, and to about 0.03 electron. In our tests an imbalance of under 0.2 electron followed the gradient poorly.", "At Sr, Rh1 and Rh2, a coarser mesh of k-points may change the gradient by up to a quarter, or by 0.04 × 10²¹ V/m² where it is small.", "Where the asymmetry is near 1, Vzz's sign and axis say little."]}, "run_times": {"this_property": ["r²SCAN single point with electric field gradients (11 atoms, 1,296 k-points): 20 s on 16 vCPUs (AMD EPYC).", "r²SCAN single point with electric field gradients (11 atoms, 588 k-points): 28 s on 4 vCPUs (AMD EPYC).", "r²SCAN single point (11 atoms, 588 k-points): 53 s on 4 vCPUs (AMD EPYC).", "Together these used 11 vCPU-minutes."]}}